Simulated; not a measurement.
{"formula": "Sr6SbP2I3", "space_group": "C2/m", "property": "electric field gradients and quadrupole couplings", "method": {"name": "r²SCAN+rVV10", "program": "dft", "known_error": "In our tests on 74 crystals, 83 quadrupole couplings of various elements lay typically 10% from the measured ones, and within 25% four times in five, though small ones can be far off."}, "notes": ["The gradients are for atoms at rest. Vzz is the tensor's principal value of largest size. A coupling is the size of eQVzz/h, for the isotope's tabulated quadrupole moment Q (Stone, IAEA, INDC(NDS)-0833, 2021). A site's number counts its element's sites in the structure's order.", "Spin–orbit coupling is left out, which can move the gradients at and beside Sb and I. In our tests it moved some heavy elements' by next to nothing, and Bi's in Bi₂Se₃ by over half.", "The remaining notes are on the crystal's structure and ground state.", "The gap in r²SCAN+rVV10 is typically 20 to 30% too narrow, by our tests."], "structure": {"cell": {"a": 7.99, "b": 13.836, "c": 8.23, "beta": 108.9}, "sites": [["Sr", "4i", 0.2839, 0, 0.7997], ["Sr", "8j", 0.2424, 0.1754, 0.2008], ["Sb", "2a", 0, 0, 0], ["P", "4g", 0, 0.3333, 0], ["I", "2d", 0, 0.5, 0.5], ["I", "4h", 0, 0.1645, 0.5]], "relaxed_in": "r²SCAN+rVV10", "starting_structure": "a calculated one from the Alexandria database"}, "values": {"sites": {"Sr1": {"Vzz_1e21_V_per_m2": 3.21, "asymmetry": 0.24, "isotope": "87Sr", "quadrupole_coupling_size_MHz": 23.7, "highest_NQR_line_MHz": 3.93}, "Sr2": {"Vzz_1e21_V_per_m2": 3.31, "asymmetry": 0.24, "isotope": "87Sr", "quadrupole_coupling_size_MHz": 24.4, "highest_NQR_line_MHz": 4.05}, "Sb": {"Vzz_1e21_V_per_m2": 5.03, "asymmetry": 0.02, "isotope": "121Sb", "quadrupole_coupling_size_MHz": 66.0, "highest_NQR_line_MHz": 19.8}, "P": {"Vzz_1e21_V_per_m2": 1.56, "asymmetry": 0.02}, "I1": {"Vzz_1e21_V_per_m2": -3.63, "asymmetry": 0.33, "Vzz_axis": "at 77° to its shortest bond (to Sr)", "isotope": "127I", "quadrupole_coupling_size_MHz": 60.4, "highest_NQR_line_MHz": 17.7}, "I2": {"Vzz_1e21_V_per_m2": 1.77, "asymmetry": 0.03, "Vzz_axis": "at 50° to its shortest bond (to Sr)", "isotope": "127I", "quadrupole_coupling_size_MHz": 29.5, "highest_NQR_line_MHz": 8.84}}}, "ground_state": {"method": "r²SCAN+rVV10", "program": "dft", "energy_above_hull_meV_per_atom": 10, "magnetic_order": "none"}, "notes_on_the_results": {"notes": ["By Löwdin's projections, I1's p orbital along the axis of Vzz holds 1.79 electrons, and the two across it 1.77 each on average; I2's p orbital along the axis of Vzz holds 1.77 electrons, and the two across it 1.77 each on average. These counts move charge from anions to cations, so they compare only between sites with like neighbours, and to about 0.03 electron. In our tests an imbalance of under 0.2 electron followed the gradient poorly."]}, "run_times": {"this_property": ["r²SCAN+rVV10 single point with electric field gradients (12 atoms, 100 k-points): 12 s on 16 vCPUs (Intel Xeon).", "r²SCAN+rVV10 single point (12 atoms, 100 k-points): 19 s on 16 vCPUs (Intel Xeon).", "Together these used 8.3 vCPU-minutes."]}}